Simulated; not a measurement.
{"formula": "CaF2", "space_group": "Fm-3m", "property": "the elastic constants, and the bulk, shear and Young's moduli, in HSE06+D3", "method": {"name": "small strains in HSE06, starting from the crystal as relaxed in HSE06+D3", "program": "dft", "run_in": "HSE06+D3", "as_run": ["The DFT code strained the relaxed crystal in HSE06+D3. Its stresses are corrected for a coarse k-mesh by runs of r²SCAN+rVV10."], "in_general": "The crystal is relaxed in HSE06, with D3 dispersion if its ground state is in HSE06+D3 or has layers, chains or molecules, and strained slightly along each independent direction, in its magnetic order. Each cell's atoms are relaxed on a coarse k-mesh, and r²SCAN's change of stress on a fine one corrects for that, except in magnetic, correlated or nearly gapless insulators. The moduli are Hill's means at 0 K. The DFT code relaxes the crystal and each strained cell's atoms, and gives the stresses. Our own scripts combine them and fit the constants."}, "notes": ["The DFT code strained the relaxed crystal in HSE06+D3. Its stresses are corrected for a coarse k-mesh by runs of r²SCAN+rVV10."], "values": {"bulk_modulus_in_HSE06+D3_in_GPa": 89, "shear_modulus_in_HSE06+D3_in_GPa": 44, "Young's_modulus_in_HSE06+D3_in_GPa": 114}, "structure": {"cell": {"a": 5.417}, "sites": [["Ca", "4a", 0, 0, 0], ["F", "8c", 0.25, 0.25, 0.25]], "relaxed_in": "HSE06+D3", "starting_structure": "a measured one from the Crystallography Open Database"}, "notes_on_the_results": {"notes": ["Elastic constants in GPa (atoms relaxed under strains of about 1%): C₁₁ = 173, C₁₂ = 47.4, C₄₄ = 35.1.", "A polycrystal, by Hill's mean: bulk modulus 89.2 GPa, shear modulus 44.4 GPa, Young's modulus 114 GPa, Poisson's ratio 0.29.", "Held at the hybrid's lattice and not its own, and with its atoms relaxed, r²SCAN+rVV10 gives a bulk modulus of 93.0 GPa and a shear modulus of 45.3 GPa."]}, "run_times": {"this_calculation": ["r²SCAN+rVV10 relaxation in a fixed cell for the elastic constants, 3 runs (3 atoms, 432 k-points): from 3 s (1 step) to 11 s (3 steps) on 4 vCPUs (Intel Xeon), summing to 24 s.", "HSE06+D3 relaxation in a fixed cell for the elastic constants, 2 runs (3 atoms, 4×4×4 k-mesh, 2 steps): 4 to 9 s each on 16 vCPUs (Intel Xeon).", "r²SCAN+rVV10 single point for the elastic constants, 4 runs (3 atoms): from 5 s (4×4×4 k-mesh) to 7 s (432 k-points) on 4 vCPUs (Intel Xeon), summing to 24 s.", "Together these used 6.7 vCPU-minutes."]}}